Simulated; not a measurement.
{"formula": "Y2V2O7", "space_group": "Fd-3m", "property": "magnetic ground state among collinear orders", "method": {"name": "r²SCAN+U (U = 1 eV on V)", "program": "dft", "known_error": "On oxides and halides with a U in our tests, it told rightly whether a magnet has a net moment or is an antiferromagnet in 158 of 184, missed measured ordered moments by 0.3 μB on average, and gave an order to 10 of 11 that really have none."}, "notes": ["The moments are spins alone, and a site's is that within a sphere whose radius is about 0.4 of its atom's shortest bond.", "A U can give moments to a compound with one d electron that really has none, as it does the metal SrVO₃, and VO₂, whose ions really pair."], "caution": "Some of these results are doubtful; see the notes after them.", "structure": {"origin_choice": 2, "cell": {"a": 10.002}, "sites": [["Y", "16c", 0, 0, 0], ["V", "16d", 0.5, 0.5, 0.5], ["O", "8a", 0.125, 0.125, 0.125], ["O", "48f", 0.4201, 0.125, 0.125]], "relaxed_in": "r²SCAN+U (U = 1 eV on V)", "starting_structure": "a calculated one from the Materials Project"}, "values": {"magnetic_order": "ferromagnetic", "kind_of_order_is_decided_in_this_method": true, "net_moment_μB_per_formula_unit": 2.0, "magnetisation_T": 0.19, "site_moments_μB": {"V": 0.85}, "list_of_orders": [{"order": "parallel spins", "energy_meV_per_magnetic_atom": 0}, {"order": "spins opposed in 1/4 of the V–V pairs at 3.54 Å and half at 6.12 Å", "energy_meV_per_magnetic_atom": 5.7}, {"order": "spins opposed in 1/3 of the V–V pairs at 3.54 Å and 2/3 at 6.12 Å", "energy_meV_per_magnetic_atom": 7.7}, {"order": "spins opposed in 2/3 of the V–V pairs at 3.54 Å and 2/3 at 6.12 Å", "energy_meV_per_magnetic_atom": 14.0}]}, "measured": ["The measured magnetic order is ferromagnetic, at 1.8 K, by magnetometry, on a film (Anderson et al., arXiv:2603.05717, 2026).", "A real order can be non-collinear, or repeat over a longer distance than any of the few arrangements that are calculated."], "ground_state": {"method": "r²SCAN+U", "program": "dft", "energy_above_hull_meV_per_atom": 40}, "notes_on_the_results": {"notes": ["By their coarse meshes of k-points, the list's energies can be several meV off.", "In r²SCAN the crystal comes out antiferromagnetic instead.", "Learned potentials relaxed some other structures of this formula and put them higher, and DFT didn't calculate them, so one may still be lower.", "This is the lowest state found from six collinear starts. The list's distances and energies, per V, are from rougher runs with fewer k-points, on the structure relaxed from parallel spins. With the full k-points, and relaxed only where that promised a gain, the best other state lies 5.8 meV per V higher. The list leaves out further states, from +14.6 up.", "The electrons with a U may settle in several states, and this is the lowest that a search found in this cell."]}}